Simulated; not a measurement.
{"formula": "Co2MnAl", "space_group": "Fm-3m", "property": "Raman spectrum", "method": {"name": "harmonic modes at Γ, from force constants by displacements in r²SCAN", "program": "The DFT code, with our own scripts for the modes and their symmetries", "known_error": "In our tests on 8 metals, half of 23 measured Raman lines were met within 2.1%, but three were 13 to 15% off."}, "notes": ["The lines' areas aren't calculated.", "Scattering by magnons is left out.", "The k-points can move a metal's low modes far: in our tests a denser mesh raised one by half in one metal, and made a large imaginary one real in another.", "The remaining notes are on the crystal's structure and ground state.", "r²SCAN can give a metal moments that are too large, or that the real one lacks, and can choose the wrong order."], "caution": "Some of these results are doubtful; see the notes after them.", "structure": {"cell": {"a": 5.661}, "sites": [["Co", "8c", 0.25, 0.25, 0.25], ["Mn", "4a", 0, 0, 0], ["Al", "4b", 0.5, 0.5, 0.5]], "relaxed_in": "r²SCAN", "starting_structure": "a calculated one from the Materials Project"}, "values": {"lines_allowed_by_symmetry": 1, "strongest_line_cm-1": 247, "strongest_line_percent_of_area": null, "strongest_line_efficiency_1e-9_per_cm_per_sr": null, "total_efficiency_1e-9_per_cm_per_sr": null, "lines": [{"frequency_cm-1": 247, "symmetry": "T2g", "kinetic_energy_and_motion": "Co 100%"}], "optical_modes_by_where_symmetry_allows_them": {"Raman": "T2g", "infrared": "2T1u"}}, "ground_state": {"method": "r²SCAN", "program": "dft", "energy_above_hull_meV_per_atom": 0, "magnetic_order": "ferromagnetic"}, "notes_on_the_results": {"notes": ["In r²SCAN the crystal has no gap, so any laser would be in resonance.", "A separate calculation of its harmonic spectrum, by frozen waves, found no imaginary mode at its own wavevectors."]}, "run_times": {"this_property": ["r²SCAN finite-difference Γ-point phonons with their ground state (4 atoms, 16×16×16 k-mesh, spin-polarised): 30 s on 16 vCPUs (AMD EPYC)."]}}